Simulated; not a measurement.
{"formula": "BaSr4In", "space_group": "P4/mmm", "property": "plasma frequency and Fermi velocity", "method": {"name": "r²SCAN", "program": "The DFT code and BoltzTraP2 26.3.1", "known_error": "In our tests on 28 metals, its plasma frequencies missed the measured ones by 13% in the median and were mostly too high, most of all in the magnets Fe and FeSn, at 1.7 and 2.6 times the measured."}, "notes": ["BoltzTraP2 interpolated the bands from 301 irreducible k-points. The sums over the Fermi surface are at 300 K, without spin–orbit coupling. The plasma frequency is Drude's, unscreened. All electrons are taken to have one mean free path λ, which isn't calculated. Correlations that make electrons heavier are left out.", "These are the figures of the magnetic order that is given, and can change much with that order."], "caution": "The crystal's structure or ground state is in some doubt; see the notes after the results.", "values": {"plasma_frequency_eV": 2.19, "rms_fermi_velocity_1e5_m_per_s": 4.7, "resistivity_times_mean_free_path_1e-16_ohm_m2": 58.0, "lowest_plasma_frequency_eV": 0.42, "highest_plasma_frequency_eV": 2.66, "resistivity_times_mean_free_path_along_best_axis_1e-16_ohm_m2": 40.1, "resistivity_times_mean_free_path_along_worst_axis_1e-16_ohm_m2": 538}, "structure": {"cell": {"a": 4.104, "c": 17.857}, "sites": [["Ba", "1a", 0, 0, 0], ["Sr", "2g", 0, 0, 0.3885], ["Sr", "2h", 0.5, 0.5, 0.1982], ["In", "1d", 0.5, 0.5, 0.5]], "relaxed_in": "r²SCAN", "starting_structure": "a calculated one from the Alexandria database"}, "ground_state": {"method": "r²SCAN", "program": "dft", "energy_above_hull_meV_per_atom": 38, "magnetic_order": "antiferromagnetic"}, "notes_on_the_results": {"notes": ["The plasma frequency is 2.66 eV in the ab plane and 0.42 along c, with a root mean square of 2.19. On their own k-mesh, these sums have 0.41 states per eV and atom at the Fermi level.", "The resistivity times λ is 40.1 × 10⁻¹⁶ Ω m² in the ab plane and 538 along c, with a harmonic mean of 58.0.", "The remaining notes are on the crystal's structure and ground state.", "DFT often gives a metal weak moments that the real one lacks, so this one's may not be real."]}, "run_times": {"this_property": ["r²SCAN single point with band energies, 7 runs (12 atoms, 144 k-points, spin-polarised): from 25 s (bands at 25 k-points) to 2.0 min (bands at 320 k-points) on 16 vCPUs (AMD EPYC), summing to 8.3 min.", "BoltzTraP2, band interpolation and Boltzmann transport, 4 runs (12 atoms): from 6 s (22 bands, 25 irreducible k-points) to 12 s (24 bands, 301 irreducible k-points) on 4 vCPUs (AMD EPYC), summing to 32 s.", "Together these used 2.3 vCPU-hours."]}}